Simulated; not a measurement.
{"formula": "Ag2CuIBr2", "space_group": "Cmc2_1", "property": "effective masses", "method": {"name": "r²SCAN+rVV10 without spin–orbit coupling or phonons, as the bare bands' conductivity masses, averaged over each edge's carriers at 300 K", "program": "The DFT code and BoltzTraP2 26.3.1"}, "notes": ["A carrier's mass is the harmonic mean over directions.", "The distance to the next band is the least at one k-point, among the states within 0.1 eV of the edge.", "Spin–orbit coupling on its heavy atoms can change the masses markedly.", "The remaining notes are on the crystal's structure and ground state.", "r²SCAN binds monovalent Cu in halides too weakly against divalent Cu and the metal, by 0.3 to 0.5 eV for each Cu atom in our tests against measurement. So it makes the real CuCl, CuBr and CuI unstable, and halides with less Cu too stable.", "r²SCAN+rVV10 puts Cu's and Ag's filled d levels too high, so such a compound's gap is typically 1 to 2 eV too narrow, and can close."], "caution": "Some of these results are doubtful; see the notes after them.", "structure": {"cell": {"a": 12.59, "b": 7.553, "c": 7.166}, "sites": [["Ag", "8b", 0.1609, 0.169, 0], ["Cu", "4a", 0, 0.3281, 0.4656], ["I", "4a", 0, 0.3598, 0.8241], ["Br", "8b", 0.1595, 0.1678, 0.373]], "relaxed_in": "r²SCAN+rVV10", "starting_structure": "a calculated one from the Alexandria database"}, "values": {"electron_mass_mₑ": 0.21, "electron_masses_by_direction_mₑ": {"along c": 0.2, "along b": 0.21, "along a": 0.22}, "electron_density_of_states_mass_mₑ": 0.2, "effective_density_of_conduction_states_at_300_K_per_cm3": 2.3e+18, "conduction_bottom_at": "Γ", "distance_to_the_next_conduction_band_eV": 1.9, "hole_mass_mₑ": 2.0, "hole_masses_by_direction_mₑ": {"along c": 1.5, "along b": 2.0, "along a": 2.8}, "hole_density_of_states_mass_mₑ": 3.2, "effective_density_of_valence_states_at_300_K_per_cm3": 1.4e+20, "valence_top_at": "Γ", "distance_to_the_next_valence_band_eV": 0.0}, "ground_state": {"method": "r²SCAN+rVV10", "program": "dft", "energy_above_hull_meV_per_atom": 52, "magnetic_order": "none"}, "notes_on_the_results": {"notes": ["Two bands meet at the valence top, to within 5 meV.", "The gap of these bands, 1.10 eV, is well under HSE06's with spin–orbit coupling, 2.10, so a light band's mass is probably too light."], "on_the_method": {"known_error": "These bands' gap is far from HSE06's, which our tests don't cover, and a light band's mass can then be off by a factor of two or more."}}, "run_times": {"this_property": ["r²SCAN+rVV10 single point with band energies, 6 runs (12 atoms, 36 k-points): from 5 s (bands at 36 k-points) to 53 s (bands at 320 k-points) on 16 vCPUs, summing to 3.4 min.", "BoltzTraP2, band interpolation and Boltzmann transport (12 atoms, 5 bands, 367 irreducible k-points): 11 s on 4 vCPUs (AMD EPYC).", "Together these used 55 vCPU-minutes."]}}